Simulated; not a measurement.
{"formula": "TaNbIr2", "space_group": "P4/mmm", "property": "plasma frequency and Fermi velocity", "method": {"name": "r²SCAN", "program": "The DFT code and BoltzTraP2 26.3.1", "known_error": "In our tests on 28 metals, its plasma frequencies missed the measured ones by 13% in the median and were mostly too high, most of all in the magnets Fe and FeSn, at 1.7 and 2.6 times the measured."}, "notes": ["BoltzTraP2 interpolated the bands from 294 irreducible k-points. The sums over the Fermi surface are at 300 K, without spin–orbit coupling. The plasma frequency is Drude's, unscreened. All electrons are taken to have one mean free path λ, which isn't calculated. Correlations that make electrons heavier are left out."], "values": {"plasma_frequency_eV": 7.6, "rms_fermi_velocity_1e5_m_per_s": 7.04, "resistivity_times_mean_free_path_1e-16_ohm_m2": 6.37, "lowest_plasma_frequency_eV": 7.55, "highest_plasma_frequency_eV": 7.69, "resistivity_times_mean_free_path_along_best_axis_1e-16_ohm_m2": 6.32, "resistivity_times_mean_free_path_along_worst_axis_1e-16_ohm_m2": 6.47}, "structure": {"cell": {"a": 4.054, "c": 3.855}, "sites": [["Ta", "1a", 0, 0, 0], ["Nb", "1c", 0.5, 0.5, 0], ["Ir", "2e", 0, 0.5, 0.5]], "relaxed_in": "r²SCAN", "starting_structure": "a calculated one from the Alexandria database"}, "ground_state": {"method": "r²SCAN", "program": "dft", "energy_above_hull_meV_per_atom": 16, "magnetic_order": "none"}, "notes_on_the_results": {"notes": ["The plasma frequency is 7.55 eV in the ab plane and 7.69 along c, with a root mean square of 7.60. On their own k-mesh, these sums have 0.71 states per eV and atom at the Fermi level.", "The resistivity times λ is 6.32 × 10⁻¹⁶ Ω m² in the ab plane and 6.47 along c, with a harmonic mean of 6.37."]}, "run_times": {"this_property": ["r²SCAN single point with band energies, 3 runs (4 atoms, 686 k-points): from 10 s (bands at 120 k-points) to 15 s (bands at 320 k-points) on 4 vCPUs, summing to 36 s.", "BoltzTraP2, band interpolation and Boltzmann transport, 2 runs (4 atoms, 6 bands): 11 s (120 irreducible k-points) and 11 s (294 irreducible k-points) on 4 vCPUs (AMD EPYC).", "Together these used 3.9 vCPU-minutes."]}}